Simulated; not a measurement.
{"formula": "DyPaPo4", "space_group": "Imm2", "property": "relaxed structure and formation energy", "method": {"name": "r²SCAN+rVV10", "program": "our DFT code", "known_error": "On compounds of Pa to Cm in our tests, with or without rVV10, it missed over 50 measured formation enthalpies by 0.07 to 0.08 eV per atom and 147 volumes by 2.2% on average."}, "notes": ["DFT took every step of the relaxation. No distortion of lower symmetry was looked for, except any that an order of spins or orbitals brings, so the crystal may be unstable against one.", "The hull is built from a list of measured and predicted phases of these elements, in the same method. Most of those were relaxed by a learned potential and then loosely by DFT, which in a few left the potential's cell as it was.", "The density takes Po's mass number as 209.", "The states at the Fermi level are averaged over about 0.1 eV.", "A label such as Po1 counts that element's sites, in the structure's order.", "Our list of phases has no other structure of this formula, so none was compared.", "Nearly all the compounds of Po from which the hull is built are copies of like elements' compounds, so a missing competing phase is likelier than usual.", "Few compounds of Pa have been made, so a missing competing phase is likelier than usual.", "Dy is calculated as trivalent, with its 4f electrons held in the core, so their moment and levels are left out. Its PAW file is pslibrary's, regenerated with an added f projector that was set by agreement with VASP.", "Holding 4f in the core leaves false steps in formation energy from one lanthanide to the next. The energy above the hull mostly cancels these steps. A frozen 4f shell overstates the lanthanides' contraction.", "A partly filled 5f shell has several states in r²SCAN, and a calculation can end in one that is up to 0.1 eV per atom above the lowest, with another gap and another ranking of the magnetic orders. In our tests, r²SCAN's volumes for metals with moments on uranium, plutonium or americium ran from 6% too small to 15% too large.", "In our tests on compounds of Th, Pa and U, spin–orbit coupling's change in the formation energy was up to 0.08 eV per atom more positive in VASP than in our DFT code.", "Its values with spin–orbit coupling are our DFT code's without it, plus the changes that VASP finds in r²SCAN, since our DFT code can't add it with our PAW files that hold 4f electrons in the core.", "r²SCAN+rVV10 can give a metal moments that are too large, or that the real one lacks, and can choose the wrong order."], "caution": "Some of these results are doubtful; see the notes after them.", "structure": {"cell": {"a": 4.23, "b": 6.42, "c": 14.481}, "sites": [["Dy", "2a", 0, 0, 0], ["Pa", "2a", 0, 0, 0.2733], ["Po", "2b", 0, 0.5, 0.3407], ["Po", "2b", 0, 0.5, 0.9354], ["Po", "4d", 0, 0.2515, 0.6378]], "relaxed_in": "r²SCAN+rVV10", "before_relaxation": {"source": "a guess, made by putting other elements into another crystal's structure, with its cell estimated from like compounds, by learned potentials and a fit to DFT's volumes", "space_group": "Imm2", "cell": {"a": 4.292, "b": 6.39, "c": 14.387}, "sites": [["Dy", "2a", 0, 0, 0], ["Pa", "2a", 0, 0, 0.2705], ["Po", "2b", 0, 0.5, 0.3391], ["Po", "2b", 0, 0.5, 0.9305], ["Po", "4d", 0, 0.2515, 0.6383]]}}, "values": {"formation_energy_eV_per_atom": -0.936, "energy_above_hull_meV_per_atom": 0, "band_gap_eV": 0.0, "states_at_fermi_level_per_eV_per_atom": 0.21, "unenhanced_sommerfeld_coefficient_mJ_per_K2_per_mol_of_atoms": 0.5, "density_g_per_cm3": 10.38, "volume_Å3_per_atom": 32.77, "magnetic_order_without_4f_moments": "antiferromagnetic", "kind_of_order_is_decided_in_this_method": false, "net_moment_without_4f_moments_μB_per_formula_unit": 0.0, "formation_energy_with_spin_orbit_eV_per_atom": -0.823, "band_gap_with_spin_orbit_eV": 0.0, "states_at_fermi_level_with_spin_orbit_per_eV_per_atom": 0.29, "dimensions_of_bonding": 3, "is_polar": true, "nearest_neighbours_Å": {"Dy–Po": 3.13, "Pa–Po": 3.16, "Po–Po": 3.19}, "neighbours": {"Dy": "8 Po (2 at 3.13, 4 at 3.32 and 2 at 3.34 Å)", "Pa": "8 Po (2 at 3.16, 4 at 3.30 and 2 at 3.36 Å)", "Po1": "2 Dy at 3.13 Å and 2 Pa at 3.36 Å", "Po2": "2 Pa at 3.16 Å and 2 Dy at 3.34 Å", "Po3": "2 Po at 3.19 and 3.23 Å, 2 Pa at 3.30 Å and 2 Dy at 3.32 Å"}, "shortest_distances_of_other_pairs_Å": {"Dy–Pa": 3.96}, "lowest_mixture_of_other_formulas": [{"formula": "Dy2Po3", "space_group": "Fddd", "share_of_atoms": 0.417, "formation_energy_eV_per_atom": -1.342, "structure_is_by_analogy": true}, {"formula": "PaPo3", "space_group": "P2_1/m", "share_of_atoms": 0.333, "formation_energy_eV_per_atom": -0.59, "structure_is_by_analogy": true}, {"formula": "PaPo2", "space_group": "Immm", "share_of_atoms": 0.25, "formation_energy_eV_per_atom": -0.693, "structure_is_by_analogy": true}], "energy_above_that_mixture_meV_per_atom": -7}, "notes_on_the_results": {"notes": ["The values with spin–orbit coupling rest on a further run, with no atom moved and the spins started along c. All the others leave it out. With Pa to Cm we haven't tested the coupling's effect on the formation energy against measurement, and it can differ much between functionals and between programs. The coupling's change in the states at the Fermi level is from a coarse mesh of k-points, which in our tests left it up to 0.06 per eV per atom off.", "The formation energy is relative to hcp Dy (taken without spin, though weak 5d moments would lower that metal by about 20 meV per atom in r²SCAN with 4f frozen), tetragonal Pa and simple cubic Po.", "The relaxed crystal is itself among the listed phases, one built by analogy with a form of DyUTe₄.", "The moments on protactinium are the spins alone, without the orbital moment, which opposes the spin and is usually as large or larger. The real moments on protactinium, and their order, may be quite different, and in many such metals they vanish.", "Polonium and protactinium have no stable isotopes, so this crystal is radioactive.", "The magnetic order is undecided, since the lowest states are too close to rank with confidence.", "Its electrons could fill whole bands, but these overlap the next by at least 0.82 eV. DFT can miss strong correlation in the 5f bands of protactinium, so the real states at the Fermi level may be quite different."]}, "run_times": {"relaxation_and_ground_state": ["Our DFT code, r²SCAN+rVV10 single point, 7 runs (6 atoms): from 15 s (200 k-points, light settings) to 39 s (288 k-points, spin-polarised, light settings) on 4 vCPUs (AMD EPYC), summing to 3.8 min.", "Our DFT code, r²SCAN+rVV10 single point, 8 runs (spin-polarised): from 21 s (12 atoms, 100 k-points, light settings) to 2.8 min (24 atoms, 72 k-points, light settings) on 16 vCPUs (AMD EPYC), summing to 7.8 min.", "Our DFT code, r²SCAN+rVV10 relaxation, 3 runs (spin-polarised): from 2.5 min (6 atoms, 192 k-points, 10 steps) to 4.8 min (12 atoms, 240 k-points, 8 steps) on 16 vCPUs (AMD EPYC), summing to 10 min.", "Our DFT code, r²SCAN+rVV10 single point with band energies (12 atoms, 240 k-points, bands at 131 k-points, spin-polarised): 2.0 min on 16 vCPUs (AMD EPYC)."]}}